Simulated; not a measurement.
{"formula": "Li3TeI", "space_group": "P2_1/m", "property": "Bader charges", "method": {"name": "r²SCAN+rVV10, with Bader's analysis of the density", "program": "our DFT code", "known_error": "In our tests on over 100 crystals, our DFT code's and VASP's mean charges of an element differed by 0.01 e in the median, and by about 0.3 e at most, in perchlorates, where our DFT code's match a calculation with all the electrons."}, "notes": ["A Bader charge is not an oxidation state: in a salt it's usually smaller, and in an alloy it also counts how the atoms share the space.", "Our own script averages the atoms' charges, and gives any maximum of the density on a bond between two like atoms of a non-metal or metalloid to those atoms.", "The values leave out spin–orbit coupling.", "The remaining notes are on the crystal's structure and ground state.", "The gap in r²SCAN+rVV10 is typically 20 to 30% too narrow, by our tests.", "With spin–orbit coupling a gap in r²SCAN+rVV10 is usually too narrow, so it needn't be nearer the real one than the gap without."], "structure": {"cell": {"a": 7.745, "b": 4.563, "c": 7.972, "beta": 106.61}, "sites": [["Li", "2e", 0.108, 0.25, 0.1303], ["Li", "2e", 0.3682, 0.25, 0.8875], ["Li", "2e", 0.6331, 0.25, 0.6217], ["Te", "2e", 0.7432, 0.25, 0.9757], ["I", "2e", 0.2523, 0.25, 0.5113]], "relaxed_in": "r²SCAN+rVV10", "starting_structure": "a calculated one from the Alexandria database"}, "values": {"mean_charges_e": {"Li": 0.88, "Te": -1.73, "I": -0.92}, "mean_basin_volumes_Å3": {"Li": 4.1, "Te": 62.7, "I": 59.8}}, "ground_state": {"method": "r²SCAN+rVV10", "program": "our DFT code", "energy_above_hull_meV_per_atom": 37, "magnetic_order": "none"}, "run_times": {"this_property": ["Our DFT code, r²SCAN+rVV10 single point with Bader charges (10 atoms, 144 k-points): 10 s on 16 vCPUs (Intel Xeon)."]}}